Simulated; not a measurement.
{"formula": "C24H26Cl2CoN4O16", "space_group": "P-1", "property": "band gap and magnetic moments under pressure", "method": {"name": "r²SCAN+rVV10, from cells of slightly less and more volume with the shape and atoms relaxed, at 0 K", "program": "dft", "known_error": "In our tests of r²SCAN on nine mostly stiff crystals without moments, the gap's dE/d ln V was on average 1.0 eV from the measured one and its dE/dP 7 meV per GPa, though a soft crystal's error per GPa can be many times that, and those tests say nothing of a magnet's slopes."}, "notes": ["Its molecules, chains or layers are only weakly bound to one another, so the modulus, and any slope per GPa, is rough.", "The remaining notes are on the crystal's structure and ground state.", "Without a U, the gap in r²SCAN+rVV10 of a compound with moments on an open d shell can be several times too narrow.", "r²SCAN+rVV10 can choose the wrong magnetic order, or give one to a crystal that really has none."], "caution": "Some of these results are doubtful; see the notes after them.", "values": {"gap_slope_with_pressure_meV_per_GPa": -60.3, "gap_slope_with_log_volume_eV": 0.89, "least_direct_gap_slope_with_log_volume_eV": 0.73, "log_moment_slope_with_log_volume": null, "hydrostatic_bulk_modulus_GPa": 14.7}, "structure": {"cell": {"a": 8.527, "b": 8.547, "c": 10.936, "alpha": 84.38, "beta": 84.36, "gamma": 61.09}, "sites": [["N", "2i", 0.064, 0.3232, 0.9827], ["N", "2i", 0.0914, 0.9729, 0.2645], ["H", "2i", 0.0836, 0.5629, 0.6535], ["H", "2i", 0.1439, 0.6659, 0.897], ["H", "2i", 0.1744, 0.295, 0.4768], ["H", "2i", 0.1848, 0.0194, 0.7392], ["H", "2i", 0.2139, 0.0985, 0.1596], ["H", "2i", 0.2722, 0.2593, 0.7678], ["H", "2i", 0.3444, 0.6219, 0.6062], ["H", "2i", 0.3151, 0.6905, 0.0704], ["H", "2i", 0.3696, 0.3915, 0.8056], ["H", "2i", 0.3647, 0.7981, 0.9635], ["H", "2i", 0.4077, 0.1907, 0.8935], ["H", "2i", 0.4827, 0.7782, 0.478], ["H", "2i", 0.4659, 0.9905, 0.2995], ["Co", "1a", 0, 0, 0], ["C", "2i", 0.0876, 0.6473, 0.5739], ["C", "2i", 0.0852, 0.8664, 0.3667], ["C", "2i", 0.0828, 0.5885, 0.9417], ["C", "2i", 0.0642, 0.1638, 0.603], ["C", "2i", 0.0594, 0.2736, 0.5002], ["C", "2i", 0.1505, 0.4103, 0.9238], ["C", "2i", 0.2316, 0.6783, 0.5481], ["C", "2i", 0.2327, 0.7899, 0.4444], ["C", "2i", 0.2231, 0.0151, 0.2422], ["C", "2i", 0.3095, 0.3086, 0.8424], ["C", "2i", 0.3725, 0.8337, 0.4178], ["C", "2i", 0.3644, 0.9491, 0.3196], ["O", "2i", 0.0411, 0.9625, 0.8137], ["O", "2i", 0.1276, 0.154, 0.9645], ["O", "2i", 0.1717, 0.4728, 0.2165], ["O", "2i", 0.2116, 0.0856, 0.668], ["O", "2i", 0.265, 0.7986, 0.0158], ["O", "2i", 0.4263, 0.3045, 0.3342], ["O", "2i", 0.4328, 0.2335, 0.1291], ["O", "2i", 0.4354, 0.5001, 0.1687], ["Cl", "2i", 0.3649, 0.3781, 0.2137]], "relaxed_in": "r²SCAN+rVV10", "starting_structure": "a measured one from the Crystallography Open Database"}, "ground_state": {"method": "r²SCAN+rVV10", "program": "dft", "energy_above_hull_meV_per_atom": 508, "band_gap_eV": 1.39, "magnetic_order": "ferromagnetic", "kind_of_order_is_decided_in_this_method": false}, "notes_on_the_results": {"notes": ["With 2% less and more volume (steps of 0.02 in ln V), and the shape and atoms relaxed, in the same magnetic order, the pressure changes by +0.31 and −0.28 GPa, which is a bulk modulus of 14.7 GPa. Each 1% of volume changes a by 0.39%, b by 0.08% and c by 0.65%, and the angles too.", "The r²SCAN+rVV10 gap changes by −17 meV when squeezed and by +18 meV when stretched, so dE/d ln V is 0.89 eV and dE/dP is −60.3 meV per GPa.", "The least direct gap changes by −14 meV when squeezed and by +15 meV when stretched, so its dE/d ln V is 0.73 eV and its dE/dP is −49.9 meV per GPa.", "The moments are too weak for a slope, at 0.044 μB per atom. From the squeezed cell to the stretched one, the integral of the spin density's size is 0.044, 0.044 and 0.044 μB per atom.", "A slope of under 1 eV in the volume is within the method's error, so even its sign is unsure.", "The remaining notes are on the crystal's structure and ground state.", "The crystal's relaxation moved far from the starting structure.", "Its volume ends 6% smaller than in the measured structure from which it began. The calculation leaves out thermal and zero-point expansion.", "The magnetic order is undecided, since the lowest states are too close to rank with confidence. The spins lie 8.5 Å or more apart and hardly couple, so they would be paramagnetic at all but the lowest temperatures."]}, "run_times": {"this_property": ["r²SCAN+rVV10 relaxation in a fixed cell, 11 runs (73 atoms, 75 k-points, spin-polarised): from 93 s (1 step) to 8.4 min (9 steps) on 16 vCPUs, summing to 63 min.", "r²SCAN+rVV10 single point with band energies, 3 runs (73 atoms, 75 k-points, spin-polarised): from 89 s to 2.1 min (both of those: bands at 56 k-points) on 16 vCPUs (AMD EPYC), summing to 5.2 min.", "Together these used 18 vCPU-hours."]}}